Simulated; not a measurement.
{"formula": "RbNaHg4", "space_group": "P6/mmm", "property": "plasma frequency and Fermi velocity", "method": {"name": "r²SCAN", "program": "The DFT code and BoltzTraP2 26.3.1", "known_error": "In our tests on 28 metals, its plasma frequencies missed the measured ones by 13% in the median and were mostly too high, most of all in the magnets Fe and FeSn, at 1.7 and 2.6 times the measured."}, "notes": ["BoltzTraP2 interpolated the bands from 1440 irreducible k-points. The sums over the Fermi surface are at 300 K, without spin–orbit coupling. The plasma frequency is Drude's, unscreened. All electrons are taken to have one mean free path λ, which isn't calculated. Correlations that make electrons heavier are left out."], "structure": {"cell": {"a": 5.167, "c": 7.944}, "sites": [["Rb", "1a", 0, 0, 0], ["Na", "1b", 0, 0, 0.5], ["Hg", "4h", "1/3", "2/3", 0.3063]], "relaxed_in": "r²SCAN", "starting_structure": "a calculated one from the Open Quantum Materials Database"}, "values": {"plasma_frequency_eV": 4.36, "rms_fermi_velocity_1e5_m_per_s": 7.5, "resistivity_times_mean_free_path_1e-16_ohm_m2": 20.3, "lowest_plasma_frequency_eV": 3.75, "highest_plasma_frequency_eV": 4.63, "resistivity_times_mean_free_path_along_best_axis_1e-16_ohm_m2": 18.2, "resistivity_times_mean_free_path_along_worst_axis_1e-16_ohm_m2": 26.3}, "ground_state": {"method": "r²SCAN", "program": "dft", "energy_above_hull_meV_per_atom": 0, "magnetic_order": "none"}, "notes_on_the_results": {"notes": ["The plasma frequency is 4.63 eV in the ab plane and 3.75 along c, with a root mean square of 4.36. On their own k-mesh, these sums have 0.40 states per eV and atom at the Fermi level.", "The resistivity times λ is 18.2 × 10⁻¹⁶ Ω m² in the ab plane and 26.3 along c, with a harmonic mean of 20.3."]}, "run_times": {"this_property": ["r²SCAN single point with band energies, 2 runs (6 atoms, 320 k-points): 14 s (bands at 48 k-points) and 18 s (bands at 105 k-points) on 4 vCPUs (Intel Xeon).", "r²SCAN single point with band energies, 7 runs (6 atoms, 320 k-points): from 5 s (bands at 259 k-points) to 26 s (bands at 1,440 k-points) on 16 vCPUs, summing to 79 s.", "BoltzTraP2, band interpolation and Boltzmann transport, 5 runs (6 atoms, 5 bands): from 6 s (48 irreducible k-points) to 22 s (1,440 irreducible k-points) on 4 vCPUs (AMD EPYC), summing to 48 s.", "Together these used 26 vCPU-minutes."]}}